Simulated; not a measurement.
{"series": "Loss of NH2Me from MF3(NH2Me) as a neutral molecule, in the gas", "what_changes": "the central atom, M", "about": "These values are gathered from the members' own records, and the series may have further members that aren't given here. A pair of members is compared in the methods that have both. The methods disagree on it if two put it in opposite orders, each by more than any stated margin, and it's otherwise too close to tell if one is within that margin. Signs are counted likewise. A percentage is null where the mean size is within the margin. Agreement between methods doesn't show that they're right.", "quantities": [{"quantity": "the reaction's enthalpy at 298 K, in kJ/mol", "methods_and_checks": ["Single points, in Gaussian bases, on PBE0-D3(BJ) structures, with shared vibrational and spin–orbit terms. CCSD(T) is in a triple-zeta basis, with MP2's correction to quadruple zeta. A member may never have been made. The check that follows covers only the members that are marked as within it. On 25 measured binding enthalpies of neutral ligands (mostly CO on transition metals, and amines and ethers on group 13), ωB97M-V is off by a mean of 13 kJ/mol (12%), and misses the marks that were set beforehand."], "members": [{"member": "BF3(NH2Me)", "note": "It's within the check.", "ωB97M-V": 106.6, "PBE0-D3(BJ)": 108.5, "r²SCAN-D4": 109.9, "ωB97M(2)": 107.2, "CCSD(T)": 105.9}, {"member": "AlF3(NH2Me)", "note": "It's within the check.", "ωB97M-V": 179.3, "PBE0-D3(BJ)": 180.8, "r²SCAN-D4": 183.8, "ωB97M(2)": 179.5, "CCSD(T)": 178.8}, {"member": "GaF3(NH2Me)", "note": "It's within the check.", "ωB97M-V": 166.2, "PBE0-D3(BJ)": 165.3, "r²SCAN-D4": 170.6, "ωB97M(2)": 168.3, "CCSD(T)": 171.8}, {"member": "InF3(NH2Me)", "note": "It's within the check.", "ωB97M-V": 150.7, "PBE0-D3(BJ)": 148.6, "r²SCAN-D4": 151.6, "ωB97M(2)": 152.9, "CCSD(T)": 153.9}], "agreement": {"margin": 4.0, "all methods": {"on_each_member's_sign": {"agree": 4, "disagree": 0}, "on_each_pair's_order": {"agree": 6, "disagree": 0}}, "PBE0-D3(BJ) against ωB97M-V": {"on_each_member's_sign": {"agree": 4, "disagree": 0}, "on_each_pair's_order": {"agree": 6, "disagree": 0}, "mean_difference": 0.1, "mean_absolute_difference_as_percent_of_the_mean_size": 1.1, "mean_absolute_difference_in_changes_between_members_as_percent_of_their_mean_size": 6.2}, "r²SCAN-D4 against ωB97M-V": {"on_each_member's_sign": {"agree": 4, "disagree": 0}, "on_each_pair's_order": {"agree": 6, "disagree": 0}, "mean_difference": 3.28, "mean_absolute_difference_as_percent_of_the_mean_size": 2.2, "mean_absolute_difference_in_changes_between_members_as_percent_of_their_mean_size": 5.1}, "ωB97M(2) against ωB97M-V": {"on_each_member's_sign": {"agree": 4, "disagree": 0}, "on_each_pair's_order": {"agree": 6, "disagree": 0}, "mean_difference": 1.28, "mean_absolute_difference_as_percent_of_the_mean_size": 0.8, "mean_absolute_difference_in_changes_between_members_as_percent_of_their_mean_size": 3.2}, "CCSD(T) against ωB97M-V": {"on_each_member's_sign": {"agree": 4, "disagree": 0}, "on_each_pair's_order": {"agree": 6, "disagree": 0}, "mean_difference": 1.9, "mean_absolute_difference_as_percent_of_the_mean_size": 1.7, "mean_absolute_difference_in_changes_between_members_as_percent_of_their_mean_size": 9.7}}}, {"quantity": "the length of the bond that breaks, in Å", "methods_and_checks": ["Relaxed in PBE0-D3(BJ), in the DFT code. On 33 measured gas-phase bond lengths, PBE0-D3(BJ) is off by a mean of 0.009 Å (0.5%), and passes the marks that were set beforehand."], "members": [{"member": "BF3(NH2Me)", "PBE0-D3(BJ)": 1.655}, {"member": "AlF3(NH2Me)", "PBE0-D3(BJ)": 1.981}, {"member": "GaF3(NH2Me)", "PBE0-D3(BJ)": 2.031}, {"member": "InF3(NH2Me)", "PBE0-D3(BJ)": 2.256}]}]}